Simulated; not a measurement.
{"formula": "BaF3", "space_group": "Pmmn", "property": "Bader charges", "method": {"name": "r²SCAN, with Bader's analysis of the density", "program": "our DFT code", "known_error": "In our tests on over 100 crystals, our DFT code's and VASP's mean charges of an element differed by 0.01 e in the median, and by about 0.3 e at most, in perchlorates, where our DFT code's match a calculation with all the electrons."}, "notes": ["Sites are numbered by element in the order of the structure's list, and are given only where an element's atoms differ by 0.05 e or more.", "A Bader charge is not an oxidation state: in a salt it's usually smaller, and in an alloy it also counts how the atoms share the space.", "Our own script averages the atoms' charges, and gives any maximum of the density on a bond between two like atoms of a non-metal or metalloid to those atoms.", "The remaining notes are on the crystal's structure and ground state.", "Where the moments lie on non-metals, the gap in r²SCAN can be far narrower than a hybrid functional's.", "r²SCAN can choose the wrong magnetic order, or give one to a crystal that really has none."], "caution": "The crystal's structure or ground state is in some doubt; see the notes after the results.", "structure": {"origin_choice": 2, "cell": {"a": 4.476, "b": 4.6, "c": 6.48}, "sites": [["Ba", "2a", 0.25, 0.25, 0.219], ["F", "2b", 0.25, 0.75, 0.0276], ["F", "4e", 0.25, 0.0398, 0.6299]], "relaxed_in": "r²SCAN", "starting_structure": "a calculated one from the Alexandria database"}, "values": {"mean_charges_e": {"Ba": 1.74, "F": -0.58}, "charges_of_unlike_sites_e": {"F1": -0.84, "F2": -0.45}, "mean_basin_volumes_Å3": {"Ba": 23.2, "F": 14.5}}, "ground_state": {"method": "r²SCAN", "program": "our DFT code", "energy_above_hull_meV_per_atom": 13, "magnetic_order": "antiferromagnetic"}, "notes_on_the_results": {"notes": ["The remaining notes are on the crystal's structure and ground state.", "Learned potentials relaxed some other structures of this formula and put them higher, and DFT didn't calculate them, so one may still be lower."]}, "run_times": {"this_property": ["Our DFT code, r²SCAN single point with Bader charges (16 atoms, 150 k-points, spin-polarised): 16 s on 16 vCPUs (AMD EPYC)."]}}